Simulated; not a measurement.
{"formula": "CaIr4In2Sn4", "space_group": "I-42m", "property": "electric field gradients and quadrupole couplings", "method": {"name": "r²SCAN", "program": "dft", "known_error": "These runs use's own PAW data, which differ from the ground state's."}, "notes": ["The gradients are for atoms at rest. Vzz is the tensor's principal value of largest size. A coupling is the size of eQVzz/h, for the isotope's tabulated quadrupole moment Q (Stone, IAEA, INDC(NDS)-0833, 2021).", "Spin–orbit coupling is left out, which can move the gradients at and beside Ir, In and Sn. In our tests it moved some heavy elements' by next to nothing, and Bi's in Bi₂Se₃ by over half."], "caution": "Some of these results are doubtful; see the notes after them.", "structure": {"cell": {"a": 6.998, "c": 9.658}, "sites": [["Ca", "2a", 0, 0, 0], ["Ir", "8i", 0.17, 0.17, 0.417], ["In", "4c", 0, 0.5, 0], ["Sn", "8i", 0.1766, 0.1766, 0.7029]], "relaxed_in": "r²SCAN", "starting_structure": "a calculated one, made by putting other elements into a structure from the Materials Project or the Crystallography Open Database and relaxing it with the learned potential PET-OMat"}, "values": {"sites": {"Ca": {"Vzz_1e21_V_per_m2": 3.29, "asymmetry": 0.0, "isotope": "43Ca", "quadrupole_coupling_size_MHz": 3.25, "highest_NQR_line_MHz": 0.696}, "Ir": {"Vzz_1e21_V_per_m2": 11.5, "asymmetry": 0.74, "Vzz_axis": "at 81° to its shortest bond (to Sn)", "isotope": "191Ir", "quadrupole_coupling_size_MHz": 227, "highest_NQR_line_MHz": 124}, "In": {"Vzz_1e21_V_per_m2": -24.0, "asymmetry": 0.63, "isotope": "115In", "quadrupole_coupling_size_MHz": 448, "highest_NQR_line_MHz": 72.3}, "Sn": {"Vzz_1e21_V_per_m2": -30.8, "asymmetry": 0.01}}}, "ground_state": {"method": "r²SCAN", "program": "dft", "energy_above_hull_meV_per_atom": 0, "magnetic_order": "none"}, "notes_on_the_results": {"notes": ["By Löwdin's projections in the DFT code, Ir's d orbitals hold 8.21 electrons, and dxy + dx²−y² − (dxz + dyz)/2 − dz² is −0.07, with z along the axis of Vzz. These counts move charge from anions to cations, so they compare only between sites with like neighbours, and to about 0.03 electron. A positive imbalance makes Vzz more positive, but uneven p orbitals, which aren't counted, often outweigh it.", "The gradient at Ir is less sure than the known error says.", "At Ca, In and Sn, a coarser mesh of k-points may change the gradient by up to a quarter, or by 0.04 × 10²¹ V/m² where it is small.", "The remaining notes are on the crystal's structure and ground state.", "The ground state's bands, in r²SCAN, touch or overlap only slightly, and that functional can close a real gap."]}, "run_times": {"this_property": ["r²SCAN single point with electric field gradients (11 atoms, 9×9×9 k-mesh): 82 s on 4 vCPUs (Intel Xeon).", "r²SCAN single point with electric field gradients on a coarser k-mesh as a check (11 atoms, 7×7×7 k-mesh): 50 s on 4 vCPUs (Intel Xeon).", "r²SCAN single point (11 atoms, 7×7×7 k-mesh): 40 s on 4 vCPUs (AMD EPYC).", "Together these used 11 vCPU-minutes."]}}